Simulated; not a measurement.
{"formula": "KLiPaS3", "space_group": "Cmcm", "property": "altermagnetism and spin splitting", "method": {"name": "r²SCAN", "program": "dft", "known_error": "Its classing of a given order agreed with a second analysis for all 137 antiferromagnets in our tests, so it is as sure as the calculated order and structure."}, "notes": ["The values leave out spin–orbit coupling.", "The remaining notes are on the crystal's structure and ground state.", "Few compounds of Pa have been made, so a missing competing phase is likelier than usual.", "A partly filled 5f shell has several states in r²SCAN, and a calculation can end in one that is up to 0.1 eV per atom above the lowest, with another gap and another ranking of the magnetic orders.", "The moments on protactinium are the spins alone, without the orbital moment, which opposes the spin and is usually as large or larger. The real moments on protactinium, and their order, may be quite different, or they may vanish.", "r²SCAN puts the filled 5f levels of protactinium too high and the empty ones too low, so the real gap may be much wider than r²SCAN's.", "With spin–orbit coupling a gap in r²SCAN is usually too narrow, so it needn't be nearer the real one than the gap without.", "r²SCAN can choose the wrong magnetic order, or give one to a crystal that really has none."], "values": {"is_altermagnet": false, "largest_spin_moment_within_a_sphere_μB": 0.94, "best_other_order_less_best_altermagnet_meV_per_magnetic_atom": -1.3}, "structure": {"cell": {"a": 4.131, "b": 13.732, "c": 10.638}, "sites": [["K", "4c", 0, 0.2599, 0.25], ["Li", "4c", 0, 0.5358, 0.25], ["Pa", "4a", 0, 0, 0], ["S", "4c", 0, 0.9429, 0.25], ["S", "8f", 0, 0.3759, 0.5571]], "relaxed_in": "r²SCAN", "starting_structure": "a calculated one from the Open Quantum Materials Database"}, "ground_state": {"method": "r²SCAN", "program": "dft", "energy_above_hull_meV_per_atom": 0, "magnetic_order": "antiferromagnetic"}, "notes_on_the_results": {"notes": ["In the calculated order, spins are opposed in all of the Pa–Pa pairs at 4.13 Å and in all at 5.32 Å. The real crystal's pattern can be another.", "It isn't an altermagnet, since a translation takes one spin's atoms to the other's, which makes the two spins' bands the same at every k-point. Of the orders that were searched, the best altermagnet lies 1.3 meV per Pa higher. That compares the best order of each sort on the structure and k-points of the search's rougher runs, and so leaves out what each gains by relaxing."]}}